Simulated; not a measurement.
{"formula": "Y6Si2TeSe3", "space_group": "C2/m", "property": "plasma frequency and Fermi velocity", "method": {"name": "r²SCAN+rVV10", "program": "The DFT code and BoltzTraP2 26.3.1", "known_error": "In our tests on 28 metals, its plasma frequencies missed the measured ones by 13% in the median and were mostly too high, most of all in the magnets Fe and FeSn, at 1.7 and 2.6 times the measured."}, "notes": ["BoltzTraP2 interpolated the bands from 1453 irreducible k-points. The sums over the Fermi surface are at 300 K, without spin–orbit coupling. The plasma frequency is Drude's, unscreened. All electrons are taken to have one mean free path λ, which isn't calculated. Correlations that make electrons heavier are left out."], "values": {"plasma_frequency_eV": 3.56, "rms_fermi_velocity_1e5_m_per_s": 6.62, "resistivity_times_mean_free_path_1e-16_ohm_m2": 26.4, "lowest_plasma_frequency_eV": 2.99, "highest_plasma_frequency_eV": 3.95, "resistivity_times_mean_free_path_along_best_axis_1e-16_ohm_m2": 21.7, "resistivity_times_mean_free_path_along_worst_axis_1e-16_ohm_m2": 35.9}, "structure": {"cell": {"a": 18.015, "b": 4.13, "c": 8.336, "beta": 102.86}, "sites": [["Y", "4i", 0.1703, 0, 0.5765], ["Y", "4i", 0.1733, 0, 0.1057], ["Y", "4i", 0.4919, 0, 0.7301], ["Si", "4i", 0.3327, 0, 0.6646], ["Te", "2a", 0, 0, 0], ["Se", "2c", 0, 0, 0.5], ["Se", "4i", 0.3377, 0, 0.1635]], "relaxed_in": "r²SCAN+rVV10", "starting_structure": "a calculated one from the Alexandria database"}, "ground_state": {"method": "r²SCAN+rVV10", "program": "dft", "energy_above_hull_meV_per_atom": 35, "magnetic_order": "none"}, "notes_on_the_results": {"notes": ["The plasma frequency is 3.95 eV along b, 3.67 at 3° from a and 2.99 at 3° from the normal to the ab plane, with a root mean square of 3.56. On their own k-mesh, these sums have 0.28 states per eV and atom at the Fermi level.", "The resistivity times λ is 21.7 × 10⁻¹⁶ Ω m² along b, 25.2 at 4° from a and 35.9 at 4° from the normal to the ab plane, with a harmonic mean of 26.4."]}, "run_times": {"this_property": ["r²SCAN+rVV10 single point with band energies, 7 runs (12 atoms, 160 k-points): from 11 s (bands at 82 k-points) to 60 s (bands at 1,453 k-points) on 16 vCPUs (AMD EPYC), summing to 3.1 min.", "BoltzTraP2, band interpolation and Boltzmann transport, 4 runs (12 atoms, 3 bands): from 3 s (82 irreducible k-points) to 10 s (1,453 irreducible k-points) on 4 vCPUs (AMD EPYC), summing to 20 s.", "Together these used 51 vCPU-minutes."]}}